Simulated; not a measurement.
{"fragment": "RuCl", "formula": "RuCl", "face": "RuAl(100)", "about": "Part of a network of reactions for the thermal atomic layer deposition of RuAl on itself. The slab was cut from the crystal at rev-vdW-DF2's lattice (a = 2.993 Å), and is 8.8 Å thick, with its lowest 57% of atoms held and Al outermost. In rev-vdW-DF2 it had the lowest surface energy of 8 endings of 5 low-index faces that aren't polar, each in its smallest cell, at chemical potentials midway between those of the film's equilibria with its two neighbouring solids. In rev-vdW-DF2's tests of this slab with Cl, CO and an adatom, a finer k-mesh than the energies' moved an energy of adsorption by up to 0.02 eV (0.9%), a wider cell (where the site was the same) by 0.02 eV (0.9%), and more held layers by 0.02 eV (1.2%), where the percentages are of those energies' mean size.", "method": "Plane-wave PAW DFT. rev-vdW-DF2 made the structures and vibrations, from starts that learned potentials proposed, and r²SCAN+rVV10, optB88-vdW and RPBE are single points on those structures. optB88-vdW is close kin to rev-vdW-DF2, so their agreement shows little, and RPBE has no dispersion, so it binds large fragments too weakly. A star marks what is adsorbed. Each fragment is alone in its cell on a clean face, where a film that grows is crowded and rough. Energies are electronic, with no zero-point energy unless they say so. The slab is Al48Ru36, with its lowest 48 atoms held, in a cell of 1.07 nm² by 25 Å, with a dipole correction. Its k-mesh is 2×2 shifted for structures and 3×3 for energies, which are extrapolated from a Gaussian smearing of 0.2 eV. Each energy had a search for lower electronic states. rev-vdW-DF2's also tested for a magnet, and the other methods have spin only where it found one. Free molecules and solids were relaxed in rev-vdW-DF2 too, in cells and meshes of their own, and each method has one cutoff for them and the slab. Atoms count as bonded within 1.22 times the sum of their covalent radii plus 0.1 Å, and hollows of different stacking aren't told apart. Wavenumbers are with the slab held still, so by the reduced mass the stretch of a bond to one of its atoms is too low, by up to about half where that atom is much the lighter.", "search": "The learned potential PET-MAD relaxed 40 starts, which were made by docking it at random sites. It then tried 16 changes to the lowest. Another learned potential relaxed 48 more starts. DFT relaxed 2 of the proposed structures.", "known_errors": ["Against 9 binding energies of H, O and small molecules on Ru, Rh and Ir, derived from measurements, the mean absolute error was 0.33 eV (29% of the mean size) in rev-vdW-DF2, 0.49 (43%) in r²SCAN+rVV10, 0.33 (29%) in optB88-vdW and 0.29 (25%) in RPBE. In rev-vdW-DF2, all of them were too strong. RPBE's error is mostly that of NH₃ and two alkanes, which it binds too weakly or not at all. In rev-vdW-DF2, 7 differences between them of over 0.2 eV (0.61 on average) were 25% off, and 100% had the right sign. So rev-vdW-DF2 missed our pass mark (0.2 eV and 25%, with differences under 50% off and 85% right in sign). Trends between faces are barely tested. No measured case had a halogen, a precursor or a large ligand, or was on Mo or a compound.", "In all 26 whole reactions that were checked against tabulated enthalpies (of metal halides, carbonyls and RuO₄), all four methods put the way from the gaseous precursor to the film too far uphill, by a mean 1.6 to 1.9 eV a molecule (47% to 57% of the mean size). Their spread doesn't show this error, and how it's shared among the steps is unknown.", "A random 75 early fragments were searched again, about three times as hard and from another seed. In rev-vdW-DF2 that found a state over 0.1 eV lower (3% of a mean formation energy) in 6 of them, by at most 0.8 eV. The larger ones among them had had about 50 to 65 starts on PET-MAD, where later ones have 112."], "first_starts_that_became_something_else_on_PET-MAD": {"Ru* + Cl*": 1}, "formation_energy_eV": {"reaction": "Ru(solid) + HCl(g) → RuCl* + 0.5 H2(g)", "rev-vdW-DF2": -0.46, "r²SCAN+rVV10": -0.24, "optB88-vdW": -0.67, "RPBE": -0.66, "range": "0.43 eV, 85% of their mean size (0.43 eV without RPBE)", "signs": "agree"}, "in_rev-vdW-DF2": {"bonded": "Ru to 4 Al and 1 Ru", "bonds_to_the_slab_Å": {"Ru1–Al(s)": [2.47, 2.47, 2.47, 2.47], "Ru1–Ru(s)": [3.04]}, "own_bonds_Å": {"Ru1–Cl2": 2.23}, "bader_charge_e": -2.24, "bader_charges_e": {"Ru1": -1.71, "Cl2": -0.52}, "work_function_eV": {"clean": 3.36, "with_it": 4.84}, "d_band_centre_of_the_bonded_atoms_when_clean_eV": -1.24, "largest_move_of_a_slab_atom_Å": 0.19, "wavenumbers_cm-1": "36 36 151 151 165 377", "structure_Å": "Ru1 0.00 0.00 1.60; Cl2 0.00 0.00 3.83; Ru(s) 0.00 0.00 -1.44; Al(s) -0.39 1.95 0.14; Al(s) 1.96 0.39 0.14; Al(s) -1.96 -0.39 0.14; Al(s) 0.39 -1.96 0.14"}, "run_times": ["a search for a fragment's poses with the learned potential PET-MAD (86 atoms): 131 s on 16 vCPUs (AMD EPYC).", "relaxations with a learned potential, and not DFT (86 atoms): 4 s on one shared H100.", "rev-vdW-DF2 relaxation of a slab, 3 runs (84 to 86 atoms): 28 to 218 s each on 16 vCPUs (AMD EPYC).", "rev-vdW-DF2 single point on a slab, with a search for lower electronic states, 3 runs (84 to 86 atoms): 19 to 194 s each on 16 vCPUs (AMD EPYC).", "r²SCAN+rVV10 single point on a slab, with a search for lower electronic states, 2 runs (84 to 86 atoms): 89 to 114 s each on 16 vCPUs (AMD EPYC).", "optB88-vdW single point on a slab, with a search for lower electronic states, 2 runs (84 to 86 atoms): 42 to 48 s each on 16 vCPUs (AMD EPYC).", "RPBE single point on a slab, with a search for lower electronic states, 2 runs (84 to 86 atoms): 21 to 35 s each on 16 vCPUs (AMD EPYC).", "rev-vdW-DF2 force constants of an adsorbate by finite differences in the DFT code (86 atoms): 169 s on 16 vCPUs (AMD EPYC)."]}